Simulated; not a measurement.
{"formula": "Mg30AlVO32", "space_group": "P4/mmm", "property": "orbital make-up of the electronic states", "method": {"name": "r²SCAN+U (U = 1 eV on V), with Löwdin's projections of the states", "program": "our DFT code", "known_error": "In our tests on eleven compounds of Cr to Ni, VASP's U, which acts on other orbitals than our DFT code's, gave the d states 1 to 9 points more of the valence edge, in one made the lowest empty state another band's, and moved the d states' centre up by up to 0.4 eV and the anion's p down by up to 0.6 in the five where those were compared, while another choice of orbitals often changes a share by 10 to 60% of itself."}, "notes": ["Our DFT code projects the states on free atoms' orbitals, made orthogonal by Löwdin's method, and our own script averages over energy, so counts and shares are approximate.", "A shell's centre is the mean energy of the middle 80% of its filled states, over all its element's atoms, and its marks are the means around their 10% and 90% points. Its count includes its share of the bonds, so a formally empty shell has one too.", "Energies are from the Fermi level, and states are counted down to −12 eV. A shell may have gaps between its marks, so its centre is a mean and needn't be a level. Weight in a distant band can pull a mark far out, and the centre too.", "The U lowers the filled states of the shell that it acts on and raises the empty ones, so these figures depend on its size.", "Densities of states are of both spins, and are converged to about 5%, except beside narrow peaks and in dips. Those at the Fermi level are averaged over about 0.1 eV, so beside a steep edge they take in its tail.", "The remaining notes are on the crystal's structure and ground state.", "r²SCAN+U can choose the wrong magnetic order, or give one to a crystal that really has none."], "caution": "Some of these results are doubtful; see the notes after them.", "values": {"filled_shells": {"Al 3p": {"electrons_per_atom": 0.7, "centre_eV": -10.22, "lower_mark_eV": -10.8, "upper_mark_eV": -8.5}, "V 3d": {"electrons_per_atom": 3.6, "centre_eV": -4.67, "lower_mark_eV": -9.3, "upper_mark_eV": -3.6}, "O 2p": {"electrons_per_atom": 5.5, "centre_eV": -8.43, "lower_mark_eV": -10.4, "upper_mark_eV": -7.1}}, "states_at_the_fermi_level_per_eV_per_atom": 0.026, "mean_states_per_eV_per_atom_in_ranges_from_the_fermi_level": {"−1.5 to 0 eV": 0.01, "−0.3 to 0 eV": 0.024, "0 to 0.3 eV": 0.033, "0 to 1.5 eV": 0.1}, "shares_at_the_fermi_level_percent": {"O 2p": 12, "V 3d": 4, "the rest": 84}, "states_at_the_fermi_level_per_eV_per_atom_of_its_element": {"Al 3p": 0.008, "V 3d": 0.061, "O 2p": 0.006}}, "structure": {"cell": {"a": 8.444, "c": 8.444}, "sites": [["Mg", "1a", 0, 0, 0], ["Mg", "1c", 0.5, 0.5, 0], ["Mg", "2e", 0, 0.5, 0.5], ["Mg", "2f", 0, 0.5, 0], ["Mg", "4j", 0.2504, 0.2504, 0], ["Mg", "4k", 0.2504, 0.2504, 0.5], ["Mg", "8s", 0.2507, 0, 0.2492], ["Mg", "8t", 0.2499, 0.5, 0.2492], ["Al", "1b", 0, 0, 0.5], ["V", "1d", 0.5, 0.5, 0.5], ["O", "2g", 0, 0, 0.2651], ["O", "2h", 0.5, 0.5, 0.2459], ["O", "4i", 0, 0.5, 0.2519], ["O", "4l", 0.2475, 0, 0], ["O", "4m", 0.2342, 0, 0.5], ["O", "4n", 0.2489, 0.5, 0], ["O", "4o", 0.2434, 0.5, 0.5], ["O", "8r", 0.2496, 0.2496, 0.2506]], "relaxed_in": "r²SCAN+U (U = 1 eV on V)", "starting_structure": "a calculated one from the Materials Project"}, "ground_state": {"method": "r²SCAN+U", "program": "our DFT code", "energy_above_hull_meV_per_atom": 58, "magnetic_order": "ferromagnetic", "kind_of_order_is_decided_in_this_method": false}, "notes_on_the_results": {"notes": ["What a shell has below the lowest energy that is counted, as in the 2s bands of N, O and F, is left out, so its count can be short. That limit may run through a band here, so the marks and centres of Al 3p and O 2p may depend on it.", "Within 1.5 eV of the Fermi level the density of states, per eV and atom and averaged over about 0.1 eV, is highest (0.25) at +0.85 eV. It stays above half of that from +0.68 to +0.97 eV. Unaveraged, it is under 0.002, as in a gap or a very light band, from about −3.63 to −1.08 eV.", "The rest of the states lies in shells that aren't named, such as most elements' outer s, or in no orbital, as between the atoms. At the Fermi level it is so large that the named shells are a poor description. Most metals' empty p shells aren't projected on, so their neighbours' counts and shares take in part of that weight.", "The remaining notes are on the crystal's structure and ground state.", "The lowest calculated mixture of competing phases rests on the fitted energy of V, with which that metal's compounds are usually off by 0.1 eV for each of its atoms, and seldom by over 0.3. Alloys and other metal-rich compounds of V are left out in r²SCAN+U, and one of them might lower the mixture.", "The magnetic order is undecided, since the lowest states are too close to rank with confidence.", "The electrons with a U may settle in several states, and this is the lowest that a search found in this cell.", "The ground state's Fermi level lies about 1.2 eV above a gap of about 2.5 eV, with 1 electron between them for every 64 atoms.", "The crystal comes out as a metal with its U, which suits insulators: a U favours moments, and an order of charges or orbitals that would open a gap can be missed."]}, "run_times": {"this_property": ["Our DFT code, r²SCAN+U single point with density of states (64 atoms, 5×5×5 k-mesh, 8×8×8 k-mesh for the density of states, spin-polarised): 8.7 min on 16 vCPUs (Intel Xeon)."]}}